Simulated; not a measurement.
{"formula": "NaLi2Ba3H9", "space_group": "P-3m1", "property": "Bader charges", "method": {"name": "r²SCAN, with Bader's analysis of the density", "program": "our DFT code", "known_error": "In our tests on over 100 crystals, our DFT code's and VASP's mean charges of an element differed by 0.01 e in the median, and by about 0.3 e at most, in perchlorates, where our DFT code's match a calculation with all the electrons."}, "notes": ["A Bader charge is not an oxidation state: in a salt it's usually smaller, and in an alloy it also counts how the atoms share the space.", "Our own script averages the atoms' charges, and gives any maximum of the density on a bond between two like atoms of a non-metal or metalloid to those atoms.", "The remaining notes are on the crystal's structure and ground state.", "The gap in r²SCAN is typically 20 to 30% too narrow, by our tests."], "values": {"mean_charges_e": {"Na": 0.79, "Li": 0.87, "Ba": 1.41, "H": -0.75}, "mean_basin_volumes_Å3": {"Na": 8.1, "Li": 3.4, "Ba": 26.4, "H": 12.1}}, "structure": {"cell": {"a": 5.757, "c": 7.065}, "sites": [["Na", "1a", 0, 0, 0], ["Li", "2d", "1/3", "2/3", 0.334], ["Ba", "1b", 0, 0, 0.5], ["Ba", "2d", "1/3", "2/3", 0.8263], ["H", "3f", 0.5, 0, 0.5], ["H", "6i", 0.1746, 0.8254, 0.1782]], "relaxed_in": "r²SCAN", "starting_structure": "a calculated one from the Alexandria database"}, "ground_state": {"method": "r²SCAN", "program": "our DFT code", "energy_above_hull_meV_per_atom": 9, "magnetic_order": "none"}, "run_times": {"this_property": ["Our DFT code, r²SCAN single point with Bader charges (15 atoms, 243 k-points): 16 s on 4 vCPUs (Intel Xeon)."]}}